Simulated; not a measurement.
{"material": "amorphous SiO₂/largely crystalline HfO₂ with an oxide layer of 75% Ge and 25% Sc", "family": "dipole layers between amorphous silica and largely crystalline hafnia", "design": {"dopant": "Ge", "codopant": "Sc", "share": 25}, "added_cations_1e14_per_cm2": {"Ge": 5.44, "Sc": 1.81}, "method": "Learned potentials made this structure. NEP89 quenched the two films, and PET-MAD relaxed them, and then, with every mass set to 25 u, melted the middle of the stack at 5000 K, held it at 3200 K for 4.5 ps, cooled it to 1400 K in 9 ps and then to 100 K, and relaxed it. r²SCAN at 500 eV (PAW, Γ point, dipole correction) then relaxed it for up to 12 steps, towards 0.12 eV/Å. Atoms tagged 0 stayed where the potentials put them, and those tagged 2 moved as one body. The undoped stacks' and crystalline oxides' values were calculated beforehand in the DFT code, with the same PAW files. A threshold shift is the vacuum step of a blank, which is the same stack with a layer of HfO₂, less this stack's.", "check_against_measurements": "This method missed its check: for six elements, differences between mean shifts were 0.32 V off, where 0.25 was allowed and predicting no change gives 0.44. That supports a large change's direction, and not its size. The other quantities are unchecked. No measured shift was compared for Ge. Measured with Sc alone, in other stacks: −0.05 V for a whole film of its oxide, with fixed charge taken out (Adachi et al., ECS Transactions 11(4), 157, 2007).", "limits": "There is no silicon channel, gate metal or fixed charge, and the layer was put at the interface by hand. The potentials have no explicit long-range electrostatics. PET-MAD's energies favour large dipoles more than r²SCAN's do, so it probably exaggerates differences between layers. The slab's free faces can set its gap. The melt's height is fixed by an assumed volume for each oxide, which the added thickness mostly repeats.", "note": "This is one small glass. Its step scatters from glass to glass by 0.6 to 1.2 V, depending on the layer, so only the mean of many is a prediction. A state's shares are as the DFT code divides it among the atoms, and another division would give other shares.", "zero_of_the_shifts": "The blank only adds HfO₂ to HfO₂, which should shift nothing, yet its vacuum step lies 0.26 ± 0.05 V from that of the stack with no layer, for an unknown cause. So the zero of these shifts is unsure by about that much, and those from the blank were mostly more negative than the measured ones. This layer's mean shift is negative from the blank and positive from the stack with no layer, so the calculation doesn't show which way it moves a threshold.", "threshold_shift_of_all_cells_V": {"mean": -0.176, "standard_error": 0.079, "cells": 125, "mean_from_the_stack_with_no_layer": 0.093}, "r2SCAN": {"vacuum_step_hafnia_less_silica_eV": 0.076, "slab_gap_eV": 0.771, "highest_filled_state_shares": {"O": 0.95, "Si": 0.0, "Hf": 0.05, "Ge": 0.0, "Sc": 0.0}, "lowest_empty_state_shares": {"O": 0.48, "Si": 0.06, "Hf": 0.0, "Ge": 0.46, "Sc": 0.0}, "threshold_shift_V": -1.982, "largest_force_left_eV_per_angstrom": 1.34, "dopants": {"Ge": {"effective_coordination_number": 3.87, "oxygen_bond_angstrom": 1.753, "share_of_its_oxygens_on_Si": 0.38, "share_of_its_oxygens_on_Hf": 0.57}, "Sc": {"effective_coordination_number": 4.47, "oxygen_bond_angstrom": 2.052, "share_of_its_oxygens_on_Si": 0.4, "share_of_its_oxygens_on_Hf": 0.7}}, "Si_O_Si_bridges": 41, "oxygens_on_one_Si": 14, "O_O_bonds": 0}, "structure_from_the_learned_potentials": {"cell_angstrom": [10.5, 10.5, 29.0], "elements": "O O O O O Si O Si O O O O Si O Si O Si O Si O O O O Si O Si Si Si O Si O O O Si O Si Si O Si Si O O Si O O Si O Si O O O O O O O Si Si O O O O Si O O O O O O Si O O Si O Hf O O O O Hf Hf O O Hf O O Hf O O Hf O Hf O O O O O Hf O Hf O O O O O O O Hf O O O Hf Hf Hf O O Hf O Hf Hf O O O Hf Hf Hf O O O O O O Hf Hf Hf O O Hf O O O O O O Hf O Ge Ge O O Ge O O Ge O O O O Ge Sc O O Sc O O Ge O O", "tags": "00010111010101100110000000010110111000000010110111001100010111111011110112222121121122112121222212112222122121122112121222111122211211121111121211111111111111111111111", "positions_angstrom": [[1.98, 3.914, 7.883], [7.871, 2.614, 8.001], [5.545, 5.747, 6.505], [5.002, 7.954, 10.258], [4.013, 0.08, 5.925], [2.55, 1.974, 11.2], [2.397, 7.286, 10.827], [1.383, 6.106, 11.282], [9.98, 6.447, 5.123], [9.176, 5.257, 13.596], [4.756, 4.007, 8.272], [7.083, 9.566, 9.879], [0.583, 4.335, 8.612], [8.777, 10.051, 11.961], [3.607, 8.346, 11.005], [0.914, 9.46, 8.862], [7.845, 2.907, 6.386], [4.252, 5.297, 10.549], [2.052, 10.455, 9.423], [8.814, 4.104, 5.865], [8.344, 1.584, 5.55], [6.611, 7.559, 8.182], [1.002, 4.284, 5.469], [5.262, 9.753, 6.541], [1.362, 9.98, 6.349], [8.335, 0.04, 6.073], [10.143, 5.045, 5.964], [2.565, 3.929, 13.169], [5.351, 8.254, 5.917], [7.103, 4.027, 11.319], [1.74, 2.821, 12.301], [2.798, 0.661, 8.176], [8.619, 7.867, 13.503], [7.66, 0.176, 10.945], [1.456, 1.06, 10.422], [9.176, 7.733, 5.762], [5.084, 4.227, 6.703], [10.095, 8.07, 7.058], [2.203, 3.553, 6.295], [0.196, 9.522, 7.414], [6.27, 3.27, 6.135], [4.989, 9.603, 8.128], [8.41, 3.88, 14.003], [9.394, 0.018, 7.328], [8.544, 1.245, 10.086], [4.51, 3.876, 9.863], [2.123, 1.965, 5.99], [3.597, 9.207, 14.017], [4.212, 3.761, 12.99], [5.831, 3.22, 10.642], [6.756, 10.362, 6.412], [8.835, 9.25, 5.144], [3.992, 8.73, 12.52], [3.712, 1.154, 11.907], [10.26, 2.956, 8.785], [2.582, 0.539, 6.577], [6.294, 7.138, 6.635], [3.142, 9.637, 10.21], [7.734, 7.048, 5.954], [8.41, 6.547, 16.348], [8.357, 3.875, 10.306], [9.776, 6.742, 13.458], [0.124, 6.808, 12.08], [2.144, 5.331, 12.474], [2.092, 3.796, 14.666], [10.331, 5.324, 7.566], [3.238, 2.923, 10.076], [0.89, 5.179, 10.006], [8.765, 2.633, 9.334], [7.447, 3.326, 12.768], [3.7, 4.014, 5.887], [5.927, 8.695, 9.154], [5.578, 6.018, 16.221], [1.817, 7.297, 22.349], [5.315, 0.614, 23.877], [0.067, 0.927, 22.05], [5.314, 3.421, 23.815], [10.252, 2.411, 18.046], [8.818, 2.047, 22.344], [5.416, 0.987, 18.894], [4.45, 8.24, 15.036], [1.815, 0.614, 23.872], [1.53, 0.884, 18.435], [8.297, 1.08, 16.434], [5.318, 8.674, 23.823], [5.318, 7.298, 22.354], [3.929, 7.78, 17.857], [0.032, 0.084, 17.098], [3.568, 9.963, 23.448], [1.796, 7.328, 20.248], [0.069, 9.965, 23.446], [1.675, 4.448, 18.627], [3.566, 0.928, 22.057], [8.817, 5.862, 23.874], [5.312, 5.86, 23.877], [7.071, 8.706, 21.872], [0.218, 3.639, 19.627], [0.067, 6.18, 22.055], [6.033, 3.76, 16.532], [5.348, 7.336, 20.269], [1.815, 5.861, 23.87], [3.566, 6.181, 22.054], [1.813, 3.421, 23.81], [7.066, 6.182, 22.062], [7.263, 10.471, 19.071], [3.56, 3.451, 21.86], [0.064, 4.71, 23.439], [2.001, 9.608, 19.257], [0.066, 8.701, 21.869], [8.671, 2.18, 20.137], [0.186, 8.447, 19.651], [3.563, 4.711, 23.441], [5.316, 2.047, 22.348], [10.093, 10.324, 19.507], [0.119, 7.141, 14.885], [7.068, 9.964, 23.453], [4.989, 9.805, 19.835], [1.816, 2.046, 22.341], [6.862, 8.63, 19.792], [1.82, 8.672, 23.818], [8.816, 3.423, 23.813], [0.062, 3.452, 21.856], [3.673, 1.217, 16.139], [2.133, 4.243, 16.656], [8.88, 0.944, 18.452], [8.996, 4.712, 19.667], [7.065, 3.455, 21.862], [7.067, 0.932, 22.063], [8.818, 8.673, 23.826], [1.758, 2.081, 16.526], [8.786, 7.8, 20.126], [7.065, 4.712, 23.446], [7.313, 3.673, 19.754], [3.554, 8.331, 19.684], [6.816, 8.034, 17.911], [8.822, 0.615, 23.874], [0.863, 9.148, 15.82], [1.468, 2.026, 20.117], [3.553, 1.258, 18.246], [6.679, 5.002, 18.202], [2.462, 10.123, 16.52], [3.576, 8.705, 21.867], [4.067, 0.259, 14.341], [8.818, 7.3, 22.354], [5.504, 0.276, 16.856], [4.899, 5.748, 12.208], [6.778, 0.666, 15.687], [7.44, 4.188, 15.262], [0.131, 4.788, 16.501], [8.676, 9.608, 13.627], [9.459, 2.732, 14.366], [5.574, 2.392, 20.252], [4.11, 7.093, 16.287], [5.819, 2.063, 15.108], [4.094, 3.356, 16.615], [6.497, 0.794, 11.827], [6.661, 5.521, 11.674], [10.129, 6.399, 16.47], [10.256, 1.742, 15.794], [6.806, 2.53, 18.007], [0.239, 7.769, 17.465], [5.216, 1.787, 12.882], [2.023, 8.976, 14.216], [2.758, 6.064, 16.097], [6.967, 6.481, 17.274], [7.142, 10.061, 14.397], [10.028, 10.188, 14.618]]}, "structure_after_r2SCAN": {"cell_angstrom": [10.5, 10.5, 29.0], "elements": "O O O O O Si O Si O O O O Si O Si O Si O Si O O O O Si O Si Si Si O Si O O O Si O Si Si O Si Si O O Si O O Si O Si O O O O O O O Si Si O O O O Si O O O O O O Si O O Si O Hf O O O O Hf Hf O O Hf O O Hf O O Hf O Hf O O O O O Hf O Hf O O O O O O O Hf O O O Hf Hf Hf O O Hf O Hf Hf O O O Hf Hf Hf O O O O O O Hf Hf Hf O O Hf O O O O O O Hf O Ge Ge O O Ge O O Ge O O O O Ge Sc O O Sc O O Ge O O", "tags": "00010111010101100110000000010110111000000010110111001100010111111011110112222121121122112121222212112222122121122112121222111122211211121111121211111111111111111111111", "positions_angstrom": [[1.98, 3.914, 7.883], [7.871, 2.614, 8.001], [5.545, 5.747, 6.505], [4.937, 7.93, 10.123], [4.013, 0.08, 5.925], [2.443, 1.999, 11.228], [2.297, 7.282, 10.608], [1.473, 6.046, 11.229], [9.98, 6.447, 5.123], [9.104, 4.874, 13.564], [4.756, 4.007, 8.272], [7.145, 9.527, 9.766], [0.583, 4.335, 8.612], [8.745, 9.893, 11.891], [3.564, 8.262, 10.901], [0.914, 9.46, 8.862], [7.845, 2.907, 6.386], [4.084, 5.135, 10.405], [2.043, 10.467, 9.44], [8.814, 4.104, 5.865], [8.344, 1.584, 5.55], [6.611, 7.559, 8.182], [1.002, 4.284, 5.469], [5.262, 9.753, 6.541], [1.362, 9.98, 6.349], [8.335, 0.04, 6.073], [10.143, 5.045, 5.964], [2.481, 3.933, 13.208], [5.351, 8.254, 5.917], [7.023, 3.908, 11.423], [1.702, 3.181, 12.016], [2.798, 0.661, 8.176], [8.645, 7.509, 13.303], [7.663, 0.091, 10.895], [1.39, 1.065, 10.433], [9.176, 7.733, 5.762], [5.084, 4.227, 6.703], [10.095, 8.07, 7.058], [2.203, 3.553, 6.295], [0.196, 9.522, 7.414], [6.27, 3.27, 6.135], [4.989, 9.603, 8.128], [8.419, 3.452, 14.013], [9.394, 0.018, 7.328], [8.487, 1.315, 10.172], [4.495, 3.678, 9.781], [2.123, 1.965, 5.99], [3.576, 8.563, 13.987], [4.183, 3.851, 13.17], [5.787, 3.179, 10.643], [6.756, 10.362, 6.412], [8.835, 9.25, 5.144], [4.017, 8.12, 12.45], [3.393, 1.325, 12.297], [10.26, 2.956, 8.785], [2.582, 0.539, 6.577], [6.294, 7.138, 6.635], [3.103, 9.711, 10.391], [7.734, 7.048, 5.954], [8.398, 5.992, 16.301], [8.235, 3.947, 10.318], [9.742, 6.342, 13.476], [0.233, 6.385, 12.186], [2.6, 5.494, 12.443], [1.839, 3.631, 14.562], [10.331, 5.324, 7.566], [3.33, 2.642, 10.036], [0.958, 5.106, 10.008], [8.734, 2.68, 9.359], [7.445, 3.047, 12.723], [3.7, 4.014, 5.887], [5.935, 8.694, 9.11], [5.575, 5.418, 16.198], [1.831, 6.603, 22.297], [5.329, -0.08, 23.825], [0.081, 0.233, 21.999], [5.328, 2.727, 23.763], [10.26, 1.808, 17.956], [8.832, 1.353, 22.292], [5.41, 0.339, 18.837], [4.407, 7.497, 14.894], [1.829, -0.08, 23.82], [1.525, 0.211, 18.423], [8.291, 0.535, 16.362], [5.332, 7.98, 23.771], [5.332, 6.604, 22.302], [3.962, 7.281, 17.791], [0.034, -0.468, 16.986], [3.582, 9.268, 23.396], [1.809, 6.673, 20.179], [0.082, 9.27, 23.395], [1.667, 3.792, 18.598], [3.58, 0.234, 22.005], [8.831, 5.167, 23.822], [5.326, 5.166, 23.825], [7.085, 8.012, 21.82], [0.194, 2.976, 19.608], [0.08, 5.486, 22.003], [6.008, 3.196, 16.524], [5.37, 6.692, 20.195], [1.829, 5.166, 23.818], [3.58, 5.487, 22.002], [1.827, 2.727, 23.758], [7.08, 5.488, 22.01], [7.262, 9.845, 18.961], [3.574, 2.756, 21.808], [0.078, 4.016, 23.387], [2.027, 8.981, 19.231], [0.08, 8.007, 21.817], [8.685, 1.538, 20.055], [0.196, 7.816, 19.663], [3.577, 4.017, 23.389], [5.329, 1.352, 22.296], [10.128, 9.698, 19.391], [0.048, 6.679, 14.889], [7.082, 9.27, 23.401], [4.996, 9.177, 19.793], [1.829, 1.352, 22.289], [6.87, 8.015, 19.754], [1.834, 7.978, 23.766], [8.829, 2.728, 23.761], [0.076, 2.758, 21.804], [3.614, 0.629, 16.108], [2.097, 3.666, 16.677], [8.885, 0.323, 18.4], [8.99, 4.059, 19.644], [7.079, 2.761, 21.81], [7.081, 0.238, 22.011], [8.832, 7.979, 23.774], [1.744, 1.557, 16.264], [8.796, 7.158, 20.036], [7.079, 4.017, 23.394], [7.301, 3.034, 19.732], [3.575, 7.679, 19.68], [6.791, 7.446, 17.853], [8.835, -0.079, 23.822], [0.815, 8.624, 15.756], [1.459, 1.361, 20.053], [3.534, 0.671, 18.144], [6.674, 4.411, 18.186], [2.459, 9.525, 16.425], [3.589, 8.01, 21.815], [4.122, -0.402, 14.248], [8.832, 6.606, 22.302], [5.49, -0.308, 16.749], [4.544, 5.25, 12.07], [6.775, 0.135, 15.647], [7.447, 3.646, 15.279], [0.099, 4.253, 16.493], [8.687, 9.249, 13.501], [9.456, 2.282, 14.276], [5.586, 1.71, 20.195], [4.122, 6.497, 16.297], [5.831, 1.535, 15.005], [4.056, 2.78, 16.458], [6.352, 0.542, 11.693], [6.301, 5.327, 12.022], [10.114, 5.867, 16.485], [10.226, 1.251, 15.759], [6.743, 1.934, 17.944], [0.257, 7.241, 17.418], [5.158, 1.053, 13.075], [1.996, 8.409, 14.109], [2.762, 5.48, 16.156], [6.973, 5.884, 17.264], [7.119, 9.676, 14.216], [10.041, 9.731, 14.5]]}, "run_times": ["melt and quench of 2 cells with the learned potential PET-MAD, 64 runs (167 atoms): 2,068 to 11,118 s each on 4 vCPUs (AMD EPYC, Intel Xeon).", "r²SCAN relaxation, 128 runs (167 atoms): 99 to 1,210 s each on 16 vCPUs (AMD EPYC, Intel Xeon).", "HSE06 single point, 4 runs (167 atoms): 429 to 736 s each on 16 vCPUs (AMD EPYC)."]}